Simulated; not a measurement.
{"formula": "MgIrZnSi", "space_group": "P-3m1", "property": "relaxed structure and formation energy", "method": {"name": "r²SCAN", "program": "our DFT code", "known_error": "On alloys and other crystals with few anions or none in our tests, it missed measured formation enthalpies by 0.05 eV per atom and volumes by 1.5% on average. Its competing phases and elements may have used any of our builds. Put on one zero, their energies agreed within 0.13 meV per atom in nine of ten, but about one magnetic run in fifty ended in another state."}, "notes": ["A learned potential took the relaxation's first steps, and DFT finished it. No distortion of lower symmetry was looked for, except any that an order of spins or orbitals brings, so the crystal may be unstable against one.", "The values with spin–orbit coupling rest on a further run, with no atom moved. All the others leave it out. In our tests on six compounds, our DFT code and VASP differed by 0.01 eV per atom on average in the coupling's effect on the formation energy.", "The hull is built from a list of measured and predicted phases of these elements, in the same method. Most of those were relaxed by a learned potential and then loosely by DFT, which in a few left the potential's cell as it was.", "In our tests the cohesive energies of 22 transition metals missed by 0.4 eV per atom on average, and a compound carries its elements' errors in proportion.", "The states at the Fermi level are averaged over about 0.1 eV.", "The formation energy is relative to hcp Mg, fcc Ir, hcp Zn and diamond Si.", "Our list of phases has no other structure of this formula, so none was compared."], "structure": {"cell": {"a": 4.108, "c": 8.527}, "sites": [["Mg", "2d", "1/3", "2/3", 0.089], ["Ir", "2d", "1/3", "2/3", 0.7426], ["Zn", "2d", "1/3", "2/3", 0.4305], ["Si", "2c", 0, 0, 0.2586]], "relaxed_in": "r²SCAN", "before_relaxation": {"source": "a calculated one from the Open Quantum Materials Database", "space_group": "P-3m1", "cell": {"a": 4.138, "c": 8.562}, "sites": [["Mg", "2d", "1/3", "2/3", 0.0872], ["Ir", "2d", "1/3", "2/3", 0.7441], ["Zn", "2d", "1/3", "2/3", 0.4302], ["Si", "2c", 0, 0, 0.2562]]}}, "values": {"formation_energy_eV_per_atom": -0.546, "energy_above_hull_meV_per_atom": 22, "cohesive_energy_eV_per_atom": 4.29, "band_gap_eV": 0.0, "states_at_fermi_level_per_eV_per_atom": 0.16, "unenhanced_sommerfeld_coefficient_mJ_per_K2_per_mol_of_atoms": 0.38, "density_g_per_cm3": 8.26, "volume_Å3_per_atom": 15.58, "magnetic_order": "none", "formation_energy_with_spin_orbit_eV_per_atom": -0.535, "band_gap_with_spin_orbit_eV": 0.0, "states_at_fermi_level_with_spin_orbit_per_eV_per_atom": 0.17, "dimensions_of_bonding": 3, "is_polar": false, "nearest_neighbours_Å": {"Ir–Si": 2.37, "Zn–Zn": 2.65, "Mg–Ir": 2.77}, "neighbours": {"Mg": "4 Ir (3 at 2.77 and 1 at 2.95 Å), 3 Si at 2.78 Å, 3 Mg at 2.82 Å and 1 Zn at 2.91 Å", "Ir": "3 Si at 2.37 Å, 4 Zn (1 at 2.66 and 3 at 2.79 Å) and 4 Mg (3 at 2.77 and 1 at 2.95 Å)", "Zn": "3 Zn at 2.65 Å, 4 Ir (1 at 2.66 and 3 at 2.79 Å), 3 Si at 2.79 Å and 1 Mg at 2.91 Å", "Si": "3 Ir at 2.37 Å, 3 Mg at 2.78 Å and 3 Zn at 2.79 Å"}, "lowest_mixture_of_other_formulas": [{"formula": "MgIrSi", "space_group": "Pnma", "share_of_atoms": 0.68, "formation_energy_eV_per_atom": -0.757, "structure_is_from": "OQMD"}, {"formula": "Mg2Zn11", "space_group": "Pm-3", "share_of_atoms": 0.152, "formation_energy_eV_per_atom": -0.084, "structure_is_from": "the Materials Project"}, {"formula": "IrZn13", "space_group": "C2/m", "share_of_atoms": 0.131, "formation_energy_eV_per_atom": -0.122, "structure_is_by_analogy": true}, {"formula": "Ir3Si5", "space_group": "P2_1/c", "share_of_atoms": 0.037, "formation_energy_eV_per_atom": -0.666, "structure_is_from": "the Materials Project"}], "energy_above_that_mixture_meV_per_atom": 22}, "notes_on_the_results": {"notes": ["No lower state came from starting with parallel spins."]}, "run_times": {"relaxation_and_ground_state": ["The learned potential PET-MAD, first guess at the structure, which DFT may not use (8 atoms): 14 s on 4 vCPUs (AMD EPYC).", "Our DFT code, r²SCAN single point, 5 runs (8 atoms): from 5 s (72 k-points, spin-polarised) to 23 s (882 k-points) on 4 vCPUs, summing to 63 s.", "Our DFT code, r²SCAN relaxation (8 atoms, 405 k-points, 6 steps): 6 s on 16 vCPUs (AMD EPYC).", "Our DFT code, r²SCAN single point with band energies (8 atoms, 450 k-points, bands at 212 k-points): 6 s on 16 vCPUs (AMD EPYC).", "Our DFT code, r²SCAN single point with density of states (8 atoms, 196 k-points, 1,568-point k-mesh for the density of states): 8 s on 4 vCPUs (AMD EPYC).", "Our DFT code, r²SCAN+SOC single point with density of states (8 atoms, 196 k-points, 1,568-point k-mesh for the density of states): 14 s on 16 vCPUs (AMD EPYC).", "Together these used 13 vCPU-minutes."]}}